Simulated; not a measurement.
{"formula": "CrMn2CuN", "space_group": "P-4m2", "property": "relaxed structure and formation energy", "method": {"name": "r²SCAN", "program": "dft", "known_error": "On magnetic metals in our tests, it missed measured formation enthalpies by 0.08 eV per atom and volumes by 2% on average. Its competing phases and elements may have used any of our builds. Put on one zero, their energies agreed within 0.13 meV per atom in nine of ten, but about one magnetic run in fifty ended in another state."}, "notes": ["A learned potential took the relaxation's first steps, and DFT finished it. No distortion of lower symmetry was looked for, except any that an order of spins or orbitals brings, so the crystal may be unstable against one.", "The hull is built from a list of measured and predicted phases of these elements, in the same method. Most of those were relaxed by a learned potential and then loosely by DFT, which in a few left the potential's cell as it was.", "In our tests the cohesive energies of 22 transition metals missed by 0.4 eV per atom on average, and a compound carries its elements' errors in proportion.", "The states at the Fermi level are averaged over about 0.1 eV.", "Our list of phases has no other structure of this formula, so none was compared.", "r²SCAN can give a metal moments that are too large, or that the real one lacks, and can choose the wrong order.", "r²SCAN's large moments on Mn made several metals' volumes over 5% too large in our tests."], "caution": "Some of these results are doubtful; see the notes after them.", "structure": {"cell": {"a": 3.926, "c": 3.932}, "sites": [["Cr", "1a", 0, 0, 0], ["Mn", "2g", 0, 0.5, 0.4617], ["Cu", "1b", 0.5, 0.5, 0], ["N", "1d", 0, 0, 0.5]], "relaxed_in": "r²SCAN", "before_relaxation": {"source": "a calculated one from the Alexandria database", "space_group": "P4/mmm", "cell": {"a": 3.784, "c": 3.87}, "sites": [["Cr", "1a", 0, 0, 0], ["Mn", "2e", 0, 0.5, 0.5], ["Cu", "1c", 0.5, 0.5, 0], ["N", "1b", 0, 0, 0.5]]}}, "values": {"formation_energy_eV_per_atom": -0.317, "energy_above_hull_meV_per_atom": 99, "cohesive_energy_eV_per_atom": 4.04, "band_gap_eV": 0.0, "states_at_fermi_level_per_eV_per_atom": 0.34, "unenhanced_sommerfeld_coefficient_mJ_per_K2_per_mol_of_atoms": 0.8, "density_g_per_cm3": 6.56, "volume_Å3_per_atom": 12.12, "magnetic_order": "antiferromagnetic", "kind_of_order_is_decided_in_this_method": false, "net_moment_μB_per_formula_unit": 0.0, "dimensions_of_bonding": 3, "is_polar": false, "nearest_neighbours_Å": {"Cr–N": 1.97, "Mn–N": 1.97, "Mn–Cu": 2.67}, "neighbours": {"Cr": "2 N at 1.97 Å (180° apart), 8 Mn (4 at 2.67 and 4 at 2.89 Å) and 4 Cu at 2.78 Å", "Mn": "2 N at 1.97 Å (171° apart), 4 Cr (2 at 2.67 and 2 at 2.89 Å), 4 Cu (2 at 2.67 and 2 at 2.89 Å) and 4 Mn at 2.79 Å", "Cu": "8 Mn (4 at 2.67 and 4 at 2.89 Å) and 4 Cr at 2.78 Å [cuboctahedron]", "N": "2 Cr at 1.97 Å and 4 Mn at 1.97 Å [NCr₂Mn₄ octahedron, angles 86 to 94°]"}, "shortest_distances_of_other_pairs_Å": {"Cr–Cr": 3.93, "Cu–Cu": 3.93}, "lowest_mixture_of_other_formulas": [{"formula": "Mn2Cu", "space_group": "I4/mmm", "share_of_atoms": 0.6, "formation_energy_eV_per_atom": -0.118, "structure_is_from": "our own calculations"}, {"formula": "CrN", "space_group": "Fm-3m", "share_of_atoms": 0.4, "formation_energy_eV_per_atom": -0.862, "structure_is_from": "the Materials Project"}], "energy_above_that_mixture_meV_per_atom": 99}, "notes_on_the_results": {"notes": ["The crystal's relaxation began in space group P4/mmm with 5 atoms in the primitive cell, and didn't keep that symmetry.", "The formation energy is relative to antiferromagnetic bcc Cr, antiferromagnetic δ-Mn (lower in r²SCAN than its usual form), fcc Cu and N₂ molecules.", "The magnetic order is undecided, since the runs disagree on how the lowest states rank."]}, "run_times": {"relaxation_and_ground_state": ["The learned potential PET-OMat, first guess at the structure, which DFT may not use (5 atoms): 15 s on 4 vCPUs (Intel Xeon).", "r²SCAN single point, 14 runs (spin-polarised): from 5 s (5 atoms, 588 k-points, light settings) to 26 s (10 atoms, 320 k-points, light settings) on 4 vCPUs (AMD EPYC), summing to 2.9 min.", "r²SCAN single point, 2 runs (10 atoms, spin-polarised): 12 s (300 k-points, light settings) and 14 s (810 k-points) on 16 vCPUs (AMD EPYC).", "r²SCAN relaxation, 2 runs (5 atoms, spin-polarised): 10 s (588 k-points, 5 steps) and 18 s (686 k-points, 7 steps) on 4 vCPUs (AMD EPYC).", "r²SCAN relaxation, 4 runs (spin-polarised): from 11 s (5 atoms, 1,458 k-points, 5 steps) to 16 s (10 atoms, 7×7×7 k-mesh, 6 steps) on 16 vCPUs (AMD EPYC), summing to 53 s.", "r²SCAN single point with band energies (10 atoms, 810 k-points, bands at 186 k-points, spin-polarised): 23 s on 16 vCPUs (AMD EPYC).", "Together these used 42 vCPU-minutes."]}}